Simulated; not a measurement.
{"formula": "SrPtP2O7", "space_group": "Imma", "property": "electric field gradients and quadrupole couplings", "method": {"name": "r²SCAN", "program": "dft", "known_error": "In our tests on 74 crystals, 83 quadrupole couplings of various elements lay typically 10% from the measured ones, and within 25% four times in five, though small ones can be far off."}, "notes": ["The gradients are for atoms at rest. Vzz is the tensor's principal value of largest size. A coupling is the size of eQVzz/h, for the isotope's tabulated quadrupole moment Q (Stone, IAEA, INDC(NDS)-0833, 2021). A site's number counts its element's sites in the structure's order.", "Spin–orbit coupling is left out, which can move the gradients at and beside Pt. In our tests it moved some heavy elements' by next to nothing, and Bi's in Bi₂Se₃ by over half."], "caution": "Some of these results are doubtful; see the notes after them.", "values": {"sites": {"Sr": {"Vzz_1e21_V_per_m2": -6.98, "asymmetry": 0.25, "isotope": "87Sr", "quadrupole_coupling_size_MHz": 51.5, "highest_NQR_line_MHz": 8.53}, "Pt": {"Vzz_1e21_V_per_m2": null}, "P": {"Vzz_1e21_V_per_m2": 4.97, "asymmetry": 0.75}, "O1": {"Vzz_1e21_V_per_m2": 12.8, "asymmetry": 0.65, "Vzz_axis": "along b", "isotope": "17O", "quadrupole_coupling_size_MHz": 7.92, "highest_NQR_line_MHz": 2.22}, "O2": {"Vzz_1e21_V_per_m2": 8.01, "asymmetry": 0.07, "Vzz_axis": "towards a neighbouring P", "isotope": "17O", "quadrupole_coupling_size_MHz": 4.96, "highest_NQR_line_MHz": 1.49}, "O3": {"Vzz_1e21_V_per_m2": -10.1, "asymmetry": 0.97, "isotope": "17O", "quadrupole_coupling_size_MHz": 6.25, "highest_NQR_line_MHz": 1.66}}}, "structure": {"cell": {"a": 6.052, "b": 13.404, "c": 7.44}, "sites": [["Sr", "4a", 0, 0, 0], ["Pt", "4c", 0.25, 0.25, 0.25], ["P", "8h", 0, 0.1429, 0.5522], ["O", "4e", 0, 0.25, 0.6505], ["O", "8h", 0, 0.0629, 0.6898], ["O", "16j", 0.2128, 0.1402, 0.4369]], "relaxed_in": "r²SCAN", "starting_structure": "a guess, made by putting other elements into another crystal's structure, and relaxing or resizing it with learned potentials"}, "ground_state": {"method": "r²SCAN", "program": "dft", "energy_above_hull_meV_per_atom": 3, "magnetic_order": "none"}, "notes_on_the_results": {"notes": ["In 10²¹ V/m², Vzz comes out as −33.4 (asymmetry 0.03) at Pt. That isn't given as a value, since it's what is left of large parts that cancel, on which our codes have disagreed.", "By Löwdin's projections, O1's p orbital along the axis of Vzz holds 1.48 electrons, and the two across it 1.80 each on average; O2's p orbital along the axis of Vzz holds 1.56 electrons, and the two across it 1.76 each on average; O3's p orbital along the axis of Vzz holds 1.83 electrons, and the two across it 1.60 each on average. These counts move charge from anions to cations, so they compare only between sites with like neighbours, and to about 0.03 electron. In our tests such counts followed large changes of a gradient, but not always those of about 10%.", "Where the asymmetry is near 1, Vzz's sign and axis say little.", "The remaining notes are on the crystal's structure and ground state.", "The crystal's relaxation began in space group Pnma with 44 atoms in the primitive cell, and ended within 0.03 Å of the higher symmetry of space group Imma.", "In our tests on compounds of Rh, Ir, Pd, Pt or Au with oxygen or a halogen, so narrow a gap in r²SCAN was typically 45 to 65% narrower than HSE06's, which may itself be too wide."]}, "run_times": {"this_property": ["r²SCAN single point with electric field gradients (22 atoms, 135 k-points): 22 s on 4 vCPUs (AMD EPYC).", "r²SCAN single point (22 atoms, 135 k-points): 34 s on 4 vCPUs (AMD EPYC).", "Together these used 3.7 vCPU-minutes."]}}